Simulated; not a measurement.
{"reaction": "As(iPr)3 → As(iPr)2 + iPr", "what": "Loss of iPr from triisopropylarsine as a radical, in the gas", "ligands": {"iPr": "isopropyl"}, "about": "Each species is calculated as one uncharged molecule in vacuum, in its lowest form found, whatever its form in a real solid, liquid or vapour. Molecules are chosen to fill series, and some have never been made.", "series": ["Loss of iPr from M(iPr)3 as a radical, in the gas", "Loss of X from AsX3 as a radical, in the gas", "Loss of iPr from As(iPr)Z2 as a radical, in the gas"], "method": {"program": "The DFT code, in Gaussian basis sets, with all electrons and scalar relativity (X2C).", "structures": "Shapes, conformers and spins were searched with the learned potential OrbMol-v2. The lowest few of each spin were then relaxed in PBE0-D3(BJ), which also gave the harmonic vibrations. That used x2c-TZVPPall on C and H, and the energies' basis on other atoms.", "energies": "Single points on those structures, each with a search for lower electronic states, in x2c-TZVPPall (quadruple zeta from K on) with added diffuse functions, and with no counterpoise correction. Open shells are unrestricted, and so is a singlet where that lowers it. Each species has the spin that is lowest in ωB97M-V, which is the main method. ωB97M(2) is a double hybrid.", "CCSD(T)": "On restricted Hartree–Fock orbitals, in x2c-TZVPPall, plus MP2's change on going to x2c-QZVPPall with added diffuse functions. Hf to Hg instead have cc-pwCVTZ-PP and cc-pwCVQZ-PP, with core potentials. The valence is correlated, with any shells just under it, and the rest is frozen. It isn't extrapolated to a complete basis.", "thermal_terms": "An ideal gas at 1 bar, of rigid rotors with PBE0-D3(BJ)'s unscaled harmonic vibrations. The entropy of modes under about 100 cm⁻¹ is damped by Grimme's formula. Only one conformer counts, so entropies and free energies of floppy molecules are rough. All the methods share these terms, and the spin–orbit shift.", "charges_and_bond_orders": "Intrinsic charges and spin populations come from the DFT code's own form of intrinsic atomic orbitals, and bond orders are Wiberg–Mayer indices in similar orbitals.", "spin_orbit_coupling": "Only degenerate radicals' first-order lowering is counted, from their PBE0 orbitals, or for a free atom from the DFT code's built-in PBE atom."}, "check_against_measurements": "On 36 measured main-group bond enthalpies (nearly all to H, halogens or alkyls, and none of them to Ga or In), ωB97M-V is off by a mean of 10 kJ/mol (3.1%), and passes the marks that were set beforehand. Its changes between like molecules are 18% off, and 40 of the 40 clear ones have the right sign. The other methods' mean errors are PBE0-D3(BJ) 4.7% on 39, r²SCAN-D4 5.4% on 39, ωB97M(2) 3.3%, CCSD(T) 3.3% on 38. Cases that the two ωB97M functionals were probably fitted to don't count for those.", "check_of_the_search": "Of 139 random reactions that were searched again, with 2.5 times the effort and other random starts, 0 of 263 species and 2 of 32 saddles came out over 4 kJ/mol lower. The largest fall in a barrier was 41 kJ/mol (13%). The reaction enthalpies moved by a mean of 0.1 kJ/mol (0.04%). That leaves out 1 whose repeat hadn't ended.", "products_less_reactants": {"enthalpy_at_298_K_kJ_per_mol": {"ωB97M-V": 240.8, "PBE0-D3(BJ)": 230.5, "r²SCAN-D4": 213.2, "ωB97M(2)": 251.7, "CCSD(T)": 247.7}, "agreement": "The 5 values agree on its sign. They span 38 kJ/mol, or 16% of ωB97M-V's.", "its_parts_kJ_per_mol": {"ωB97M-V electronic energy": 255.4, "spin–orbit shift": 0.0, "PBE0-D3(BJ) zero-point energy": -19.0, "heating to 298 K": 4.4}, "PBE0-D3(BJ)_entropy_at_298_K_J_per_mol_K": 209, "ωB97M-V_Gibbs_energy_at_1_bar_kJ_per_mol": {"298 K": 179, "500 K": 137, "700 K": 95}, "D3(BJ)_dispersion's_part_of_PBE0's_value_kJ_per_mol": 23.7}, "the_broken_bond_in_PBE0-D3(BJ)": {"ligand": "iPr", "distances_Å": {"As–C": 2.002}, "bond_order": 0.93, "relaxed_force_constant_N_per_m": 209, "ligand's_intrinsic_charge_e": -0.15, "ligand's_Bader_charge_e": -0.26, "electronic_energy_to_part_the_unrelaxed_fragments_kJ_per_mol": 283, "their_relaxation_afterwards_kJ_per_mol": {"the rest": -2, "the ligand": -36}}, "ceilings_on_the_rate": {"method": "A rough ceiling, as no path was searched: the equilibrium constant, times the rate at which the two products would rejoin if every collision of hard spheres 5 Å across did so, and at most kT/h. A barrier to rejoining, a change of spin or the need to line up makes the real rate lower, perhaps by powers of ten. It's the forward rate alone, in the high-pressure limit, so a small molecule at a reactor's pressure can be far slower, and a surface far faster. The rates aren't checked against measurements, and an error of 10 kJ/mol changes one 8-fold at 300 °C. The methods share their entropies, whose error can be tenfold too, and isn't in the spread.", "200 °C": {"log10_of_the_rate_per_s": {"ωB97M-V": -5.9, "PBE0-D3(BJ)": -4.7, "r²SCAN-D4": -2.8, "ωB97M(2)": -7.1, "CCSD(T)": -6.6}, "spread_across_methods_in_powers_of_ten": 4.2, "in_ωB97M-V": {"set_by": "the products' parting", "ΔH_kJ_per_mol": 240, "log10_of_the_prefactor_of_exp(−ΔH/RT)_per_s": 20.6}}, "300 °C": {"log10_of_the_rate_per_s": {"ωB97M-V": -1.3, "PBE0-D3(BJ)": -0.4, "r²SCAN-D4": 1.2, "ωB97M(2)": -2.3, "CCSD(T)": -1.9}, "spread_across_methods_in_powers_of_ten": 3.5, "in_ωB97M-V": {"set_by": "the products' parting", "ΔH_kJ_per_mol": 239, "log10_of_the_prefactor_of_exp(−ΔH/RT)_per_s": 20.5}}, "400 °C": {"log10_of_the_rate_per_s": {"ωB97M-V": 1.9, "PBE0-D3(BJ)": 2.7, "r²SCAN-D4": 4.1, "ωB97M(2)": 1.1, "CCSD(T)": 1.4}, "spread_across_methods_in_powers_of_ten": 3.0, "in_ωB97M-V": {"set_by": "the products' parting", "ΔH_kJ_per_mol": 238, "log10_of_the_prefactor_of_exp(−ΔH/RT)_per_s": 20.4}}}, "species": [{"species": "As(iPr)3", "name": "triisopropylarsine", "formula": "C9H21As", "spin": "singlet", "starts_relaxed": {"by the learned potential": 32, "by DFT, until clearly higher": 2}, "in_PBE0-D3(BJ)": {"bonds_to_the_centre": [{"ligand": "iPr", "count": 1, "distances_Å": {"As–C": 2.002}, "bond_order": 0.93, "relaxed_force_constant_N_per_m": 209, "ligand's_intrinsic_charge_e": -0.15}, {"ligand": "iPr", "count": 2, "distances_Å": {"As–C": 1.991}, "bond_order": 0.93, "relaxed_force_constant_N_per_m": 217, "ligand's_intrinsic_charge_e": -0.15}], "angles_degrees": {"C–As–C": [100, 102]}, "centre's_charge_e": {"intrinsic": 0.45, "Bader": 0.8}, "dipole_moment_D": 1.17, "highest_filled_level_eV": -6.17, "orbital_gap_eV": 5.97, "zero_point_energy_kJ_per_mol": 740.6, "entropy_at_298_K_J_per_mol_K": 497, "strongest_harmonic_infrared_bands_[cm⁻¹,km/mol]": [[1499, 34], [3031, 244], [3097, 128], [3102, 40], [3121, 108]], "atoms_Å": "As 0.000 0.000 0.000; C -2.587 -0.338 1.492; C -1.175 -0.880 1.360; C -0.458 -0.872 2.702; H -3.151 -0.933 2.217; H -2.589 0.692 1.855; H -3.136 -0.358 0.551; H -1.230 -1.915 1.007; H -0.339 0.146 3.081; H -1.026 -1.435 3.450; H 0.538 -1.311 2.631; C 0.133 -2.391 -1.572; C -0.524 -1.021 -1.627; C -2.011 -1.126 -1.904; H 1.212 -2.316 -1.421; H -0.041 -2.941 -2.502; H -0.275 -2.998 -0.760; H -0.051 -0.449 -2.431; H -2.187 -1.620 -2.866; H -2.498 -0.150 -1.942; H -2.514 -1.724 -1.141; C -0.657 2.656 0.829; C -0.956 1.709 -0.322; C -0.518 2.307 -1.647; H -1.174 3.611 0.690; H 0.414 2.865 0.891; H -0.967 2.250 1.794; H -2.029 1.505 -0.354; H 0.569 2.425 -1.688; H -0.959 3.300 -1.783; H -0.820 1.694 -2.498"}}, {"species": "As(iPr)2", "name": "diisopropylarsenic", "formula": "C6H14As", "spin": "doublet", "⟨S²⟩_in_ωB97M-V": 0.753, "starts_relaxed": {"by the learned potential": 32, "by DFT, until clearly higher": 3}, "in_PBE0-D3(BJ)": {"bonds_to_the_centre": [{"ligand": "iPr", "count": 2, "distances_Å": {"As–C": 1.986}, "bond_order": 0.95, "relaxed_force_constant_N_per_m": 217, "ligand's_intrinsic_charge_e": -0.14}], "angles_degrees": {"C–As–C": [100]}, "centre's_charge_e": {"intrinsic": 0.28, "Bader": 0.52}, "centre's_intrinsic_spin_population": 1.0, "dipole_moment_D": 1.33, "highest_filled_level_eV": -5.79, "orbital_gap_eV": 3.51, "zero_point_energy_kJ_per_mol": 490.5, "entropy_at_298_K_J_per_mol_K": 419, "strongest_harmonic_infrared_bands_[cm⁻¹,km/mol]": [[1232, 20], [1496, 34], [3030, 155], [3097, 92], [3120, 93]], "atoms_Å": "As 0.000 0.000 0.000; C -2.281 -0.979 -1.550; C -0.852 -0.492 -1.725; C -0.775 0.705 -2.659; H -2.338 -1.883 -0.942; H -2.899 -0.214 -1.072; H -2.730 -1.205 -2.522; H -0.243 -1.303 -2.137; H 0.253 1.043 -2.804; H -1.189 0.457 -3.641; H -1.349 1.548 -2.264; C 0.369 -1.537 2.381; C -0.224 -1.706 0.991; C 0.387 -2.889 0.259; H 1.446 -1.356 2.329; H -0.082 -0.700 2.917; H 0.217 -2.440 2.979; H -1.304 -1.857 1.082; H -0.085 -3.064 -0.710; H 1.456 -2.736 0.088; H 0.276 -3.804 0.850"}}, {"species": "iPr", "name": "isopropyl radical", "formula": "C3H7", "smiles": "C[CH]C", "spin": "doublet", "⟨S²⟩_in_ωB97M-V": 0.754}], "run_times": ["search over shapes, conformers and spins, with the learned potential OrbMol-v2, 3 runs (10 to 31 atoms): 12 to 207 s each on 4 vCPUs (AMD EPYC, Intel Xeon).", "PBE0-D3(BJ) relaxations and vibrations, in the DFT code (31 atoms): 246 s on 16 vCPUs (AMD EPYC).", "single points in four functionals, with PBE0's charges and bond orders, in the DFT code (31 atoms): 162 s on 16 vCPUs (AMD EPYC).", "PBE0-D3(BJ) relaxations and vibrations, in the DFT code (21 atoms): 411 s on 8 vCPUs (AMD EPYC).", "single points in four functionals, with PBE0's charges and bond orders, in the DFT code (21 atoms): 147 s on 8 vCPUs (AMD EPYC).", "PBE0-D3(BJ) relaxations and vibrations, in the DFT code (10 atoms): 15 s on 4 vCPUs (AMD EPYC).", "single points in four functionals, with PBE0's charges and bond orders, in the DFT code (10 atoms): 28 s on 4 vCPUs (AMD EPYC).", "CCSD(T) in a triple-zeta basis, and MP2 in a quadruple-zeta one, in the DFT code (31 atoms): 47 s on one H200.", "CCSD(T) in a triple-zeta basis, and MP2 in a quadruple-zeta one, in the DFT code, in which at least one calculation stopped for want of memory (21 atoms): 209 s on 16 vCPUs (AMD EPYC).", "CCSD(T) in a triple-zeta basis, and MP2 in a quadruple-zeta one, in the DFT code (21 atoms): 1,289 s on 32 vCPUs (AMD EPYC).", "CCSD(T) in a triple-zeta basis, and MP2 in a quadruple-zeta one, in the DFT code (10 atoms): 24 s on 8 vCPUs (AMD EPYC).", "PBE0-D3(BJ) single points of the two unrelaxed fragments, in the DFT code (21 atoms): 9 s on 8 vCPUs (AMD EPYC)."]}